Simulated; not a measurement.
{"formula": "Ag2ZnGa8", "space_group": "C2/m", "property": "optical response and colour of a metal", "method": {"name": "r²SCAN", "program": "dft", "known_error": "In our tests on 21 metals, its reflectance near 633 nm missed the measured one by 4 percentage points in the median, but by 19 to 28 in copper, TiN and AuAl₂, and in an earlier test by 38 in VN."}, "notes": ["The spectrum is that of independent particles, without local fields or spin–orbit coupling. The free electrons' damping isn't calculated, but taken as 0.1 eV. The transitions between bands are smeared by 0.1 eV, and their lifetimes, which would smooth peaks and dips, are left out.", "A reflectance is a flat surface's at normal incidence, and the colour is that of its mirror reflection in daylight. They and ε are means over polarisations. The film is free-standing and has that mean ε, and the sunlight is AM1.5G. The sphere is far smaller than the wavelength, and a value for a range is a mean over photon energy. The dip is the lowest clear local minimum from 390 to 750 nm, and its place is only rough.", "The lowest plasmon is taken as the first energy at which ε₁ rises through zero with an ε₂ under 2, or under 5 if that zero is sharp. The strongest peak of energy loss can lie far higher. Over 8 eV ε₁ often grazes zero, so the plasmon can be many eV wide, and another zero could have counted. Its energy hasn't been tested against measurement."], "values": {"unscreened_plasma_energy_of_free_electrons_eV": 5.85, "least_unscreened_plasma_energy_over_polarisations_eV": 5.14, "polarisation_of_plasmon_and_onset": "in the direction in which the crystal conducts best", "lowest_plasmon_eV": 13.03, "interband_onset_eV": null, "reflectance_percent": {"450 nm": 76, "550 nm": 73, "633 nm": 73, "650 nm": 73}, "permittivity_at_633_nm": {"ε1": -20, "ε2": 31}, "dip_in_reflectance": {"wavelength_nm": 540, "reflectance_percent": 73}, "interband_ε2": {"0.5 eV": 134, "0.75 eV": 93, "1 eV": 69, "1.25 eV": 50, "1.5 eV": 42, "2 eV": 29, "3 eV": 14, "5 eV": 3.2}, "plasmonic_quality_−ε1/ε2_at_633_nm": 0.65, "colour_CIELAB": {"L*": 89, "a*": 1, "b*": -2, "C*": 2}, "sunlight_absorbed_by_an_opaque_piece_percent": 24, "daylight_through_a_10_nm_film_percent": 13, "width_of_hyperbolic_range_eV": 0.0, "absorption_of_a_small_sphere_in_water_um2_per_um3": {"400 to 700 nm": 7.6, "700 to 1350 nm": 2.6}, "mean_interband_ε2_from_800_to_2500_nm": 73}, "structure": {"cell": {"a": 11.023, "b": 8.207, "c": 4.658, "beta": 101.6}, "sites": [["Ag", "4i", 0.1297, 0, 0.5613], ["Zn", "2a", 0, 0, 0], ["Ga", "4i", 0.2501, 0, 0.1243], ["Ga", "4i", 0.3751, 0, 0.686], ["Ga", "8j", 0.0646, 0.2885, 0.7833]], "relaxed_in": "r²SCAN", "starting_structure": "a calculated one from the Alexandria database"}, "ground_state": {"method": "r²SCAN", "program": "dft", "energy_above_hull_meV_per_atom": 102, "magnetic_order": "none"}, "notes_on_the_results": {"notes": ["The free electrons' plasma energy is 5.85 eV (6.6 at 28° from c, 5.7 along b and 5.1 at 17° from a). The plasmon is given for light polarised in the direction in which the crystal conducts best. With the transitions between bands, the lowest plasmon lies at 13.03 eV, where that polarisation's ε₁ rises through zero and ε₂, with the free electrons' part, is 0.45.", "For light polarised in the direction in which the crystal conducts best, the ε₂ of the transitions between bands is already over 1 at 0.3 eV, the lowest energy that is looked at, so no onset is given. A clear window, in which it stays under 1 just above the plasmon, is looked for only where the plasmon lies under 5 eV.", "At 633 nm, by axis, ε is −37 + 27i nearly perpendicular to the ab plane, −15 + 31i along b and −8.3 + 35i at 4° from a. Depending on the polarisation, the reflectance runs from 66 to 84%, a contrast of 17 points by the unrounded values.", "The absorption of a small sphere of it in water has no strong, clear peak between 0.5 and 5 eV, but rises to 98 μm² per μm³ by 5 eV. The sphere's plasmon needs ε₁ near −3.5 and a small ε₂."]}, "run_times": {"this_property": ["r²SCAN single point with independent-particle optics (11 atoms, 320 k-points, 80-point k-mesh for the optics, 139 bands, k·p interpolation between the k-points): 39 s on 16 vCPUs (AMD EPYC)."]}}